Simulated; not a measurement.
{"fragment": "Al(CH3CH(CH2)CH3)3", "formula": "AlC12H27", "covered_by": "acac*, 3 in the cell, or 1.6 a nm²", "abbreviations": {"CH3CH(CH2)CH3": "isobutyl, C4H9", "acac": "acetylacetonate, C5H7O2"}, "face": "θ-CuAl₂(001)", "about": "Part of a network of reactions for the thermal atomic layer deposition of CuAl2 on itself. The slab was cut from the crystal at rev-vdW-DF2's lattice (a = 6.044, c = 4.870 Å), and is 7.1 Å thick, with its lowest 55% of atoms held and Al outermost. In rev-vdW-DF2 it had the lowest surface energy of 29 endings of 9 low-index faces that aren't polar, each in its smallest cell, at chemical potentials midway between those of the film's equilibria with its two neighbouring solids. In rev-vdW-DF2's tests of this slab with Cl, CO and an adatom, a finer k-mesh than the energies' moved an energy of adsorption by up to 0.07 eV (5.8%), a wider cell (where the site was the same) by 0.02 eV (1.8%), and more held layers by 0.10 eV (8.0%), where the percentages are of those energies' mean size. The film is taken to be this form of the crystal, though it may grow in another, or be amorphous.", "method": "Plane-wave PAW DFT in our DFT code. rev-vdW-DF2 made the structures and vibrations, from starts that learned potentials proposed, and r²SCAN+rVV10, optB88-vdW and RPBE are single points on those structures. optB88-vdW is close kin to rev-vdW-DF2, so their agreement shows little. RPBE has no dispersion, so it binds large fragments too weakly, to the slab and to each other. A star marks what is adsorbed. Energies are electronic, with no zero-point energy unless they say so. PET-MAD ran with D3 dispersion. The slab is Al80Cu30, with its lowest 60 atoms held, in a cell of 1.83 nm² by 30 Å, with a dipole correction. Its k-mesh is 2×2 shifted for structures and 3×3 for energies, which are extrapolated from a Gaussian smearing of 0.2 eV. Each energy had a search for lower electronic states. rev-vdW-DF2's also tested for a magnet, and the other methods have spin only where it found one. In a bond or a structure the slab's atoms are marked (s) and the layer's (l), and z is from the slab's highest atom under the layer alone. Atoms count as bonded within 1.22 times the sum of their covalent radii plus 0.1 Å, and hollows of different stacking aren't told apart. Wavenumbers are with the slab held still, so by the reduced mass the stretch of a bond to one of its atoms is too low, by up to about half where that atom is much the lighter. The layer is held still too, so the stretch of a heavy atom's bond to one of its light atoms can be several times too low. The layer's copies are spectators, and whatever the equation names is added to them. Every structure has that same count, which stay whole on the slab but are arranged anew, and its energy is taken against the layer alone, as its own search arranged it, which needn't be the lowest way. What is added can squeeze the spectators into the rest of a small cell, which can cost more than on a wide face at this coverage. Only a metal atom that is added, bare or in a complex, may bond to spectators, and not if one of its ligands is their like. Any other bond to one counts as another species, and so as another step. Whether such a layer would form, or last at a process's temperature, isn't tested here.", "the_layer_alone_in_rev-vdW-DF2": {"copies_by_their_bonds": {"C to 1 Al; O to 2 Al (×2)": 2, "C to 1 Al; O to 1 Al; O to 2 Al": 1}, "it_rebuilds_the_face": "It moves atoms of the slab by up to about 0.9 Å."}, "known_errors": ["Against 9 binding energies of H, O and small molecules on Ru, Rh and Ir, derived from measurements, the mean absolute error was 0.33 eV (29% of the mean size) in rev-vdW-DF2, 0.49 (43%) in r²SCAN+rVV10, 0.33 (29%) in optB88-vdW and 0.29 (25%) in RPBE. In rev-vdW-DF2, all of them were too strong. RPBE's error is mostly that of NH₃ and two alkanes, which it binds too weakly or not at all. In rev-vdW-DF2, 7 differences between them of over 0.2 eV (0.61 on average) were 25% off, and 100% had the right sign. So rev-vdW-DF2 missed our pass mark (0.2 eV and 25%, with differences under 50% off and 85% right in sign). Trends between faces are barely tested. No measured case had a halogen, a precursor or a large ligand, or was on Mo or a compound.", "In all 26 whole reactions that were checked against tabulated enthalpies (of metal halides, carbonyls and RuO₄), all four methods put the way from the gaseous precursor to the film too far uphill, by a mean 1.6 to 1.9 eV a molecule (47% to 57% of the mean size). Their spread doesn't show this error, and how it's shared among the steps is unknown.", "That check is of clean faces. Among spectators only two values were checked, water's binding among O on Ru and CO's barrier to burning among O on Rh (with 0.44 of a layer, against the measured 0.5), and the mean absolute error was 0.18 eV (20% of the mean size) in rev-vdW-DF2, 0.33 (37%) in r²SCAN+rVV10, 0.18 (21%) in optB88-vdW and 0.27 (30%) in RPBE. These are too few for a pass.", "A lower arrangement may exist. A fragment that is no step's reactant has seldom had such a start.", "Of 161 random states and tops on covered faces, a search twice as long from another seed found one lower by over 0.1 eV for 29 (18%), by 1.12 eV at most, and only a higher one for 25. It found one for 1 of the 2 that had none.", "In 14 random cases with no spin in the narrower cells, VASP's r²SCAN+rVV10 gave the saddles' heights over their two ends within 0.008 eV of this program's on average (1.0% of their mean size), and 0.04 eV at worst."], "search": "The learned potential PET-MAD relaxed 56 starts, and then 56 changes to the lowest. The starts brought the free molecule down onto the layer or into a hole in it, or took its poses from the clean face, so a lower form may lie behind a barrier. Some were set aside, as it broke up (4 starts); a spectator broke up (1 start). Another learned potential relaxed the lowest again. DFT relaxed 5 of the proposed structures.", "reaction": "Al(CH3CH(CH2)CH3)3(g) → Al(CH3CH(CH2)CH3)3*", "its_energy_eV": {"covered": {"rev-vdW-DF2": -0.94, "r²SCAN+rVV10": -1.22, "optB88-vdW": -1.2, "RPBE": 1.74, "range": "2.96 eV, 232% of their mean size (0.28 eV without RPBE)", "signs": "differ, but only by RPBE's"}, "clean": {"rev-vdW-DF2": -1.32, "r²SCAN+rVV10": -1.38, "optB88-vdW": -1.46, "RPBE": 0.31}}, "rise_from_the_clean_face_eV": {"rev-vdW-DF2": 0.37, "r²SCAN+rVV10": 0.17, "optB88-vdW": 0.26, "RPBE": 1.43, "range": "1.26 eV, 226% of their mean size (0.20 eV without RPBE)", "signs": "agree"}, "in_rev-vdW-DF2": {"bonded": "Al to 2 Al; C to 1 Al", "bonded_on_the_clean_face": "Al to 2 Al; C to 1 Al", "bonds_to_the_slab_Å": {"Al1–Al(s)": [2.63, 2.83], "C15–Al(s)": [2.12]}, "own_bonds_Å": {"Al1–C2": 2.01, "C2–C5": 1.54, "C5–C7": 1.53, "C5–C11": 1.53, "Al1–C15": 2.37, "Al1–H17": 1.96, "C15–C18": 1.55, "C18–C20": 1.53, "C18–C24": 1.53, "Al1–C28": 2.0, "C28–C31": 1.53, "C31–C33": 1.53, "C31–C37": 1.53}, "bader_charge_e": -0.43, "bader_charges_e": {"Al1": 1.91, "C2": -0.64, "C5": 0.08, "C7": 0.02, "C11": 0.02, "C15": -0.78, "C18": 0.08, "C20": 0.01, "C24": 0.02, "C28": -0.66, "C31": 0.09, "C33": 0.02, "C37": 0.02}, "work_function_eV": {"the_layer_alone": 3.51, "with_it": 3.53}, "to_the_nearest_spectators_Å": ["H19–H(l) 1.94", "H38–H(l) 2.09", "H12–H(l) 2.37"], "structure_Å": "Al1 0.00 0.00 1.42; C2 1.55 0.60 2.55; H3 1.58 1.69 2.37; H4 1.21 0.49 3.60; C5 2.99 0.06 2.45; H6 3.32 0.16 1.40; C7 3.10 -1.42 2.82; H8 4.15 -1.75 2.85; H9 2.66 -1.60 3.82; H10 2.58 -2.07 2.11; C11 3.95 0.88 3.32; H12 4.99 0.53 3.21; H13 3.92 1.94 3.04; H14 3.67 0.80 4.38; C15 -0.16 -2.35 1.70; H16 0.73 -3.00 1.59; H17 0.26 -1.65 2.46; C18 -1.22 -3.19 2.46; H19 -1.12 -4.20 2.02; C20 -2.69 -2.80 2.32; H21 -3.34 -3.65 2.63; H22 -2.96 -1.95 2.95; H23 -2.96 -2.55 1.28; C24 -0.85 -3.26 3.94; H25 0.20 -3.59 4.08; H26 -0.95 -2.27 4.41; H27 -1.50 -3.96 4.49; C28 -1.76 0.38 2.29; H29 -1.58 -0.16 3.25; H30 -2.59 -0.18 1.81; C31 -2.28 1.78 2.65; H32 -2.81 2.18 1.76; C33 -1.18 2.77 3.00; H34 -0.49 2.90 2.16; H35 -1.59 3.76 3.25; H36 -0.59 2.42 3.87; C37 -3.30 1.67 3.79; H38 -3.70 2.65 4.09; H39 -4.15 1.02 3.51; H40 -2.83 1.22 4.68; Al(s) -0.31 -2.14 -0.41; Al(s) 0.60 0.55 -1.08; H(l) -1.25 -5.93 2.90; H(l) -4.01 4.11 2.63; H(l) 6.49 -1.12 2.41"}, "doubts": ["Some of these results are doubtful; see the notes after them."], "notes_on_the_results": {"doubts": ["In rev-vdW-DF2 1 of 4 starts of Al(CH3CH(CH2)CH3)3* on the clean face didn't stay as they were. The lowest of those became Al(CH3CH(CH2)CH3)2* + CH3CH(CH2)CH3*, 0.08 eV above the given state, which may be short-lived."]}, "run_times": ["a search for a fragment's layers with the learned potential PET-MAD (250 atoms): 6,349 s on 16 vCPUs (AMD EPYC).", "anneals by molecular dynamics, and relaxations with a learned potential, and not DFT (152 atoms): 134 s on one shared H100.", "relaxations with a learned potential, and not DFT, 2 runs (152 to 192 atoms): 2 to 3 s each on one shared H100.", "rev-vdW-DF2 relaxation of a slab in our DFT code, 10 runs (152 to 192 atoms): 220 to 1,740 s each on 16 vCPUs (AMD EPYC, Intel Xeon).", "rev-vdW-DF2 single point on a slab in our DFT code, with a search for lower electronic states, 3 runs (152 atoms): 52 to 453 s each on 16 vCPUs (AMD EPYC).", "a search for a fragment's poses with the learned potential PET-MAD (150 atoms): 2,524 s on 16 vCPUs (AMD EPYC).", "a search for a fragment's poses among spectators with the learned potential PET-MAD (192 atoms): 2,001 s on 16 vCPUs (Intel Xeon).", "r²SCAN+rVV10 single point on a slab in our DFT code, with a search for lower electronic states, 3 runs (152 to 192 atoms): 256 to 429 s each on 16 vCPUs (AMD EPYC, Intel Xeon).", "optB88-vdW single point on a slab in our DFT code, with a search for lower electronic states, 3 runs (152 to 192 atoms): 94 to 249 s each on 16 vCPUs (AMD EPYC).", "RPBE single point on a slab in our DFT code, with a search for lower electronic states, 3 runs (152 to 192 atoms): 96 to 141 s each on 16 vCPUs (AMD EPYC).", "a run of our DFT code that needed more memory, 2 runs (192 atoms): 323 to 412 s each on 16 vCPUs (AMD EPYC).", "rev-vdW-DF2 single point on a slab in our DFT code, with a search for lower electronic states, 2 runs (192 atoms): 352 to 409 s each on 32 vCPUs (Intel Xeon).", "rev-vdW-DF2 force constants of an adsorbate by finite differences in our DFT code, 7 runs (192 atoms): 775 to 1,526 s each on 16 vCPUs (AMD EPYC, Intel Xeon).", "rev-vdW-DF2 relaxation with a molecule's height held in our DFT code, with the learned potential PET-MAD choosing the steps (192 atoms): 2,135 s on 16 vCPUs (Intel Xeon)."]}